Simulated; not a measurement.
{"formula": "Ag2BeSiSe4", "space_group": "I-4", "property": "lattice thermal conductivity", "of": {"temperature_K": 300}, "method": {"name": "the phonons' Boltzmann equation with three-phonon, four-phonon and isotope scattering, and wave-like tunnelling between branches, on forces from r²SCAN", "program": "The DFT code, phono3py 4.13 and FourPhonon 1.3, with our own scripts for the force constants", "known_error": "In our test of r²SCAN near 300 K on 7 crystals with such strongly damped phonons, it was typically a factor of 1.4 from the measured value, and mostly too low."}, "notes": ["The crystal is taken as perfectly ordered, and any mixing of its elements on one kind of site, as in a solid solution, would usually lower the conductivity, and greatly if their masses differ widely.", "The conductivity is a mean over directions, for the perfect lattice as it is at 0 K, whether or not that survives to this temperature.", "The force constants were fitted to the forces in 178 randomly displaced supercells, with Born charges found by perturbation theory with r²SCAN.", "The strongest bonds set the cubic forces' share, which says little of a loosely held atom.", "The carriers' medians are weighted by the heat that each mode carries, and that of the free path needn't be the product of the other two. These medians follow whichever modes still carry the heat, so more scattering can raise them.", "Branches are counted from the lowest at each wavevector.", "The phonons' mesh has 1,210 wavevectors, and a listed mode's share of the heat is that of all its equivalent wavevectors together. The modes nearest Γ also stand for the longer waves that the mesh misses, so their shares, and those of the lowest frequencies, depend on the mesh. The four-phonon rates are sampled at random, so the lifetime and share of a mode that is scattered mostly that way can be far off.", "Tunnelling between branches is in the conductivity, and is left out of the shares of the heat and of the medians.", "The grains' walls are taken to scatter every phonon. The values by axis within one grain have the bulk crystal's tunnelling.", "An element's sites are numbered in the order in which the structure lists them.", "Wavevectors q are in the reciprocal axes of the conventional cell.", "The remaining notes are on the crystal's structure and ground state.", "r²SCAN puts Cu's and Ag's filled d levels too high, so such a compound's gap is typically 0.6 to 1.1 eV too narrow, and can close."], "caution": "Some of these results are doubtful; see the notes after them.", "values": {"conductivity_W_per_m_K": 0.81, "conductivity_by_axis_W_per_m_K": {"a": 0.89, "b": 0.89, "c": 0.65}, "isotopically_pure_conductivity_W_per_m_K": 0.82, "conductivity_in_100_nm_grains_W_per_m_K": 0.7, "conductivity_by_axis_within_one_100_nm_grain_W_per_m_K": {"a": 0.75, "b": 0.75, "c": 0.58}, "frequency_below_which_heat_is_carried_in_100_nm_grains_cm-1": {"50%": 39, "90%": 139}, "percent_of_heat_by_the_lowest_three_branches_in_100_nm_grains": 53, "lattice_thermal_diffusivity_mm2_per_s": 0.48, "isochoric_heat_capacity_MJ_per_m3_K": 1.68, "heat_carriers": {"median_free_path_nm": 7.1, "median_speed_km_per_s": 1.4, "median_lifetime_ps": 5.0, "percent_of_heat_capacity_that_carries_half_the_heat": 1.4}, "frequency_below_which_heat_is_carried_cm-1": {"50%": 35, "90%": 123}, "percent_of_heat_by_frequency_cm-1": {"0 to 20": 23, "20 to 40": 35, "40 to 60": 22, "60 to 80": 3, "80 to 100": 2, "100 to 120": 5, "120 to 140": 3, "140 to 160": 3, "over 160": 5}, "percent_of_heat_by_branch": {"1": 21, "2": 26, "3": 13, "4": 6, "5": 12, "6": 4, "7 to 24": 18}, "modes_that_carry_the_most_heat": [{"branch": 2, "at": "q = (1/11, 0, 0)", "equivalent_wavevectors": 4, "frequency_cm-1": 12, "speed_km_per_s": 2.2, "lifetime_ps": 88, "percent_of_heat": 8.2}, {"branch": 1, "at": "q = (1/11, 0, 1/5)", "equivalent_wavevectors": 8, "frequency_cm-1": 13, "speed_km_per_s": 1.5, "lifetime_ps": 43, "percent_of_heat": 3.8}, {"branch": 1, "at": "q = (1/11, 1/11, 1/5)", "equivalent_wavevectors": 8, "frequency_cm-1": 16, "speed_km_per_s": 1.5, "lifetime_ps": 32, "percent_of_heat": 2.6}, {"branch": 3, "at": "q = (1/11, 0, 0)", "equivalent_wavevectors": 4, "frequency_cm-1": 21, "speed_km_per_s": 4.0, "lifetime_ps": 8.7, "percent_of_heat": 2.6}, {"branch": 2, "at": "q = (2/11, 0, 0)", "equivalent_wavevectors": 4, "frequency_cm-1": 23, "speed_km_per_s": 2.0, "lifetime_ps": 36, "percent_of_heat": 2.2}, {"branch": 3, "at": "q = (0, 0, 1/5)", "equivalent_wavevectors": 2, "frequency_cm-1": 23, "speed_km_per_s": 3.3, "lifetime_ps": 15, "percent_of_heat": 2.0}, {"branch": 1, "at": "q = (1/11, 1/11, 0)", "equivalent_wavevectors": 4, "frequency_cm-1": 13, "speed_km_per_s": 1.7, "lifetime_ps": 38, "percent_of_heat": 1.9}, {"branch": 5, "at": "q = (1/11, 1/11, 1/5)", "equivalent_wavevectors": 8, "frequency_cm-1": 42, "speed_km_per_s": 2.8, "lifetime_ps": 6.2, "percent_of_heat": 1.7}], "heat_capacity_weighted_anharmonic_linewidth_percent_of_frequency": 4.7, "cubic_forces_at_classical_thermal_displacements_percent_of_harmonic": 21, "four_phonon_percent_of_heat_carrying_phonons_scattering": 28, "tunnelling_percent_of_conductivity": 19}, "structure": {"cell": {"a": 5.907, "c": 10.243}, "sites": [["Ag", "2a", 0, 0, 0], ["Ag", "2c", 0, 0.5, 0.25], ["Be", "2b", 0, 0, 0.5], ["Si", "2d", 0, 0.5, 0.75], ["Se", "8g", 0.1946, 0.2484, 0.6219]], "relaxed_in": "r²SCAN", "starting_structure": "a calculated one from the Alexandria database"}, "ground_state": {"method": "r²SCAN", "program": "dft", "energy_above_hull_meV_per_atom": 17, "magnetic_order": "none"}, "notes_on_the_results": {"notes": ["The conductivity would be 45% higher without four-phonon scattering, and 1% lower in the relaxation-time approximation.", "Our own correction for the longest sound waves, which phono3py's mesh samples poorly, gives 9% of the conductivity.", "Tunnelling isn't calculated again for the mean values without four-phonon scattering, with one isotope of each element and in grains, but is held at 0.15 W/(m K).", "By the fitted force constants, the lowest optical mode at Γ is 28 cm⁻¹, moving the atoms mostly perpendicular to c, with 67% of its kinetic energy on Ag (35% on Ag2 and 31% on Ag1) and 32% on Se; and the lowest mode of the waves that double the cell, at q = (1/2, 0, 1/2), is 29 cm⁻¹, with 59% of its kinetic energy on Ag (31% on Ag1 and 28% on Ag2) and 39% on Se. Under 40 cm⁻¹ the fit can be off by tens of cm⁻¹, and can hide a weak instability.", "At 300 K its phonons are strongly damped. Heat then also shifts their frequencies, which is left out, and can change the value by a third or more.", "A separate calculation of its harmonic spectrum, by frozen waves, found no imaginary mode at its own wavevectors."]}, "run_times": {"this_property": ["Drawing of randomly displaced supercells: 1 s on 4 vCPUs (Intel Xeon).", "r²SCAN single point, 122 runs: from 8 s (24 atoms, 9 k-points) to 99 s (40 atoms, 6 k-points) on 4 vCPUs, summing to 53 min.", "r²SCAN single point, 60 runs: from 8 s to 23 s (both of those: 40 atoms, 9 k-points) on 16 vCPUs, summing to 11 min.", "r²SCAN DFPT permittivity and Born charges with their ground state (8 atoms, 5×5×5 k-mesh, further k-points of its own for the field's response): 2.0 min on 4 vCPUs (Intel Xeon 6975P-C).", "phono3py and FourPhonon, phonon Boltzmann transport with three-phonon scattering and randomly sampled four-phonon processes, after a fit of force constants to given forces (8 atoms, 1,210 three-phonon q-points): 2.6 min on 16 vCPUs (Intel Xeon).", "Together these used 7.4 vCPU-hours."]}}